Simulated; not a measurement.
{"formula": "Na2VAs2", "space_group": "Ibam", "property": "effective masses", "method": {"name": "r²SCAN without spin–orbit coupling or phonons, as the bare bands' conductivity masses, averaged over each edge's carriers at 300 K", "program": "The DFT code and BoltzTraP2 26.3.1", "known_error": "We have no test on magnets, whose masses depend strongly on the functional."}, "notes": ["A carrier's mass is the harmonic mean over directions.", "The distance to the next band is the least at one k-point, among the states within 0.1 eV of the edge.", "The moments are held in their order, which a real crystal may have lost at 300 K. Another order, even of nearly the same energy, can halve or double a heavy mass.", "Values are capped at 50 mₑ. A heavier mass is only rough, and the interpolation's noise can make it far too light.", "The remaining notes are on the crystal's structure and ground state.", "r²SCAN can choose the wrong magnetic order, or give one to a crystal that really has none."], "caution": "Some of these results are doubtful; see the notes after them.", "structure": {"cell": {"a": 6.486, "b": 12.392, "c": 5.985}, "sites": [["Na", "8j", 0.1678, 0.3485, 0], ["V", "4a", 0, 0, 0.25], ["As", "8j", 0.2065, 0.1056, 0]], "relaxed_in": "r²SCAN", "starting_structure": "a calculated one from the Alexandria database"}, "values": {"electron_mass_mₑ": 0.37, "electron_masses_by_direction_mₑ": {"along c": 0.13, "along a": 5.8, "along b": 9.8}, "electron_density_of_states_mass_mₑ": 1.4, "effective_density_of_conduction_states_at_300_K_per_cm3": 4.4e+19, "distance_to_the_next_conduction_band_of_its_spin_eV": 0.62, "hole_mass_mₑ": 0.42, "hole_masses_by_direction_mₑ": {"along c": 0.14, "along a": "over 50", "along b": "over 50"}, "hole_density_of_states_mass_mₑ": 3.5, "effective_density_of_valence_states_at_300_K_per_cm3": 1.7e+20, "distance_to_the_next_valence_band_of_its_spin_eV": 0.14}, "ground_state": {"method": "r²SCAN", "program": "dft", "energy_above_hull_meV_per_atom": 0, "magnetic_order": "antiferromagnetic"}, "notes_on_the_results": {"notes": ["Holes: 0.14 mₑ along c, 140 along a and 630 along b, with a harmonic mean of 0.42. Their density-of-states mass, with all bands and valleys, is 3.54 mₑ. At the edge's own wavevector, the next band of its spin lies 0.28 eV lower. Among the states within 0.1 eV of the edge, that vertical distance falls to about 0.14 eV.", "The gap of these bands, 0.26 eV, is well under HSE06's, 0.97, but HSE06 can overstate the gaps of such compounds, so either may be the nearer.", "The real crystal may be a metal, without these band edges.", "The magnetic cell is twice as large as the crystal's primitive cell. That folds the bands, so the next band can be the same one, brought from another wavevector.", "The remaining notes are on the crystal's structure and ground state.", "Calculated moments can open a gap as narrow as this crystal's in one that is really a metal, as r²SCAN's do in TaSe₂, though a real gap may also be wider."]}, "run_times": {"this_property": ["r²SCAN single point with band energies, 6 runs (20 atoms, 240 k-points, spin-polarised): from 55 s (bands at 36 k-points) to 2.1 min (bands at 320 k-points) on 16 vCPUs (AMD EPYC), summing to 9.7 min.", "BoltzTraP2, band interpolation and Boltzmann transport (20 atoms, 6 bands, 680 irreducible k-points): 21 s on 4 vCPUs (AMD EPYC).", "Together these used 2.6 vCPU-hours."]}}